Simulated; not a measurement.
{"formula": "CaW2O6", "space_group": "P1", "property": "spontaneous polarisation and its reversal", "method": {"name": "r²SCAN+U (U = 3 eV on W), with a search for a non-polar structure from which the Berry phase could be followed, at 0 K", "program": "The DFT code, with our own scripts for that search", "known_error": "The search can miss a real ferroelectric, as in our tests it did NaNO₂, which reverses by turning its groups."}, "notes": ["The values leave out spin–orbit coupling.", "The remaining notes are on the crystal's structure and ground state.", "The gap in r²SCAN+U may be too narrow, but a U on Mo or W can also open a gap in a crystal that is really a metal.", "The magnetic orders were compared without spin–orbit coupling, which is strong on W, and can change which is lowest.", "r²SCAN+U can choose the wrong magnetic order, or give one to a crystal that really has none.", "A U can give moments to a compound with one d electron that really has none, as it does the metal SrVO₃, and VO₂, whose ions really pair."], "caution": "The crystal's structure or ground state is in some doubt; see the notes after the results.", "structure": {"cell": {"a": 5.381, "b": 5.488, "c": 7.706, "alpha": 89.81, "beta": 90.37, "gamma": 89.58}, "sites": [["Ca", "1a", 0, 0, 0], ["Ca", "1a", 0.5106, 0.4079, 0.4995], ["W", "1a", 0.5018, 0.9534, 0.7491], ["W", "1a", 0.4946, 0.9518, 0.2501], ["W", "1a", 0.9955, 0.4613, 0.2505], ["W", "1a", 1.0027, 0.4666, 0.7517], ["O", "1a", 0.0683, 0.4666, 0.4927], ["O", "1a", 0.2099, 0.7523, 0.2127], ["O", "1a", 0.2002, 0.7579, 0.7867], ["O", "1a", 0.2812, 0.2334, 0.2197], ["O", "1a", 0.2729, 0.2476, 0.7773], ["O", "1a", 0.4431, 0.9688, 0.4919], ["O", "1a", 0.5667, 0.9437, 1.0091], ["O", "1a", 0.7079, 0.6593, 0.7121], ["O", "1a", 0.7024, 0.6699, 0.2903], ["O", "1a", 0.7763, 0.1794, 0.7264], ["O", "1a", 0.7742, 0.1738, 0.2779], ["O", "1a", 0.9443, 0.4527, 0.0073]], "relaxed_in": "r²SCAN+U (U = 3 eV on W)", "starting_structure": "a calculated one from the Materials Project"}, "values": {"spontaneous_polarisation_μC_per_cm2": null, "switching_barrier_upper_bound_meV_per_atom": null, "polar_well_depth_upper_bound_meV_per_atom": null, "ideal_switching_field_upper_bound_MV_per_cm": null}, "ground_state": {"method": "r²SCAN+U", "program": "dft", "energy_above_hull_meV_per_atom": 100, "magnetic_order": "antiferromagnetic"}, "notes_on_the_results": {"notes": ["No polarisation is given. It would be the change from a non-polar structure that lies halfway between the crystal and a copy with its whole polarisation reversed. No such structure was found in the crystal's own cell that the atoms could reach by moving directly, without colliding, by up to 1.2 Å each and 0.56 Å as a root mean square. A non-polar structure that leads to no such copy may still lie within those distances. Routes that move the atoms far, as a large turn of a group does, or that shear the cell much, as sliding layers do, aren't tried. Nor are those in which spins turn over, or electrons hop between atoms.", "The remaining notes are on the crystal's structure and ground state.", "Two compounds that might be among its lowest competing phases, W₈O₂₁ (from the Materials Project, space group Pbam, with 116 atoms in its primitive cell) and W₂₅O₇₃ (from the Materials Project, space group P2/c, with 196 atoms in its primitive cell), went uncalculated, so the energy above the hull may be too low.", "Against the structure on which the magnetic orders were first compared, the lowest one's relaxation strains the crystal by up to 1.1% and shifts atoms by up to 0.09 Å.", "The ground state's band edges weren't searched for again with spin–orbit coupling, so its gap with that may be too wide."]}}